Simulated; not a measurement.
{"formula": "FrFe2Br8", "space_group": "C2/m", "property": "orbital make-up of the electronic states", "method": {"name": "r²SCAN+U+rVV10 (U = 2.5 eV on Fe), with Löwdin's projections of the states", "program": "our DFT code", "known_error": "In our tests on eleven compounds of Cr to Ni, VASP's U, which acts on other orbitals than our DFT code's, gave the d states 1 to 9 points more of the valence edge, in one made the lowest empty state another band's, and moved the d states' centre up by up to 0.4 eV and the anion's p down by up to 0.6 in the five where those were compared, while another choice of orbitals often changes a share by 10 to 60% of itself."}, "notes": ["Our DFT code projects the states on free atoms' orbitals, made orthogonal by Löwdin's method, and our own script averages over energy, so counts and shares are approximate.", "A shell's centre is the mean energy of the middle 80% of its filled states, over all its element's atoms, and its marks are the means around their 10% and 90% points. Its count includes its share of the bonds, so a formally empty shell has one too.", "Energies are from the Fermi level, and states are counted down to −12 eV, or −17 for Br 4p. A shell may have gaps between its marks, so its centre is a mean and needn't be a level. Weight in a distant band can pull a mark far out, and the centre too.", "The U lowers the filled states of the shell that it acts on and raises the empty ones, so these figures depend on its size.", "Densities of states are of both spins, and are converged to about 5%, except beside narrow peaks and in dips. Those at the Fermi level are averaged over about 0.1 eV, so beside a steep edge they take in its tail.", "The empty d shell of Fr isn't projected on, though those of Ca, Sr and Ba are. So the other atoms' figures take in part of that weight, and can read up to about a fifth higher than they would beside one of those three.", "The rest of the states lies in shells that aren't named, such as most elements' outer s, or in no orbital, as between the atoms. Most metals' empty p shells aren't projected on, so their neighbours' counts and shares take in part of that weight.", "These states are calculated without spin–orbit coupling, which would split Br 4p.", "The remaining notes are on the crystal's structure and ground state.", "Nearly all the compounds of Fr from which the hull is built are copies of like elements' compounds, so a missing competing phase is likelier than usual.", "r²SCAN+U+rVV10 can choose the wrong magnetic order, or give one to a crystal that really has none."], "caution": "The crystal's structure or ground state is in some doubt; see the notes after the results.", "values": {"filled_shells": {"Fe 3d": {"electrons_per_atom": 5.9, "centre_eV": -5.46, "lower_mark_eV": -6.2, "upper_mark_eV": -1.5}, "Br 4p": {"electrons_per_atom": 5.4, "centre_eV": -1.47, "lower_mark_eV": -3.2, "upper_mark_eV": -0.4}}, "states_at_the_fermi_level_per_eV_per_atom": 0.12, "mean_states_per_eV_per_atom_in_ranges_from_the_fermi_level": {"−1.5 to 0 eV": 1.49, "−0.3 to 0 eV": 0.6, "0 to 0.3 eV": 0.11, "0 to 1.5 eV": 0.061}, "shares_at_the_fermi_level_percent": {"Br 4p": 95, "Fe 3d": 3, "the rest": 2}, "states_at_the_fermi_level_per_eV_per_atom_of_its_element": {"Fe 3d": 0.022, "Br 4p": 0.16}}, "structure": {"cell": {"a": 13.726, "b": 6.685, "c": 9.289, "beta": 112.19}, "sites": [["Fr", "2a", 0, 0, 0], ["Fe", "4i", 0.1989, 0, 0.6694], ["Br", "4i", 0.182, 0, 0.4117], ["Br", "4i", 0.3751, 0, 0.8411], ["Br", "8j", 0.1061, 0.2634, 0.7281]], "relaxed_in": "r²SCAN+U+rVV10 (U = 2.5 eV on Fe)", "starting_structure": "a guess, made by putting other elements into another crystal's structure, with its cell estimated from like compounds, by learned potentials and a fit to DFT's volumes"}, "ground_state": {"method": "r²SCAN+U+rVV10", "program": "our DFT code", "energy_above_hull_meV_per_atom": 98, "magnetic_order": "antiferromagnetic"}, "notes_on_the_results": {"notes": ["Within 1.5 eV of the Fermi level the density of states, per eV and atom and averaged over about 0.1 eV, is highest (2.32) at −0.40 eV. It stays above half of that from −1.63 to −0.23 eV, which reaches beyond those 1.5 eV. Within 1.5 eV of the Fermi level it is lowest (0.000) at +1.25 eV.", "The remaining notes are on the crystal's structure and ground state.", "The crystal's relaxation moved far from the starting structure.", "The electrons with a U may settle in several states, and this is the lowest that a search found in this cell.", "The ground state's Fermi level lies about 0.6 eV below a gap of about 1.2 eV, with 2 holes between them for every 22 atoms.", "The crystal comes out as a metal with its U, which suits insulators: a U favours moments, and an order of charges or orbitals that would open a gap can be missed.", "Spin–orbit coupling takes the ground state's density of states at the Fermi level from 0.12 to 0.15 per eV per atom."]}, "run_times": {"this_property": ["Our DFT code, r²SCAN+U+rVV10 single point with density of states (22 atoms, 72 k-points, 480-point k-mesh for the density of states, spin-polarised): 4.5 min on 16 vCPUs (Intel Xeon)."]}}